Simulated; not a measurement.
{"formula": "HgAl2S4", "space_group": "I-4", "property": "phonon spectrum", "method": {"name": "harmonic phonons by finite displacements in r²SCAN", "program": "The DFT code for the forces and phonopy 4.13 for the interpolation, with our own scripts for the force constants and sums", "known_error": "In our tests of r²SCAN on insulators without moments, the highest optical frequency at Γ, without any longitudinal shift, was typically 1.3% from the measured one (91 crystals) and the entropy at 298 K 1.2% (62), with nine in ten within about 6 and 4%, but one soft polar mode was 30% too low."}, "notes": ["The force constants are from frozen waves at 4 distinct wavevectors, on a superlattice that is at least 11 Å across.", "The LO–TO splitting is from Born charges and ε∞ found by perturbation theory with r²SCAN.", "The optical frequencies at Γ are without the shift of the longitudinal modes.", "The sums over the modes are given whether or not the crystal survives to each temperature, and leave out anharmonicity and thermal expansion.", "An instability between the calculated wavevectors could be missed, as could a weak one to a uniform strain.", "The Debye temperature is that of a Debye spectrum with the same mean frequency, and can lie far from the usual one, which rests on the sound waves.", "The dispersion's lines are in the reciprocal axes of the conventional cell, and run from Γ up to the wave that doubles the primitive cell. A point with * is interpolated, which is least sure for the lowest branches, and can make a real mode imaginary. At ζ = 0 the longitudinal modes have their shift for that direction.", "Wavevectors q are in the reciprocal axes of the conventional cell.", "The values leave out spin–orbit coupling.", "The remaining notes are on the crystal's structure and ground state.", "The gap in r²SCAN is typically 20 to 30% too narrow, by our tests."], "values": {"has_imaginary_modes": false, "highest_frequency_cm-1": 494, "optical_frequencies_at_gamma_cm-1": [62, 66, 66, 177, 177, 197, 213, 242, 242, 274, 301, 373, 398, 417, 417, 447, 447, 452], "highest_longitudinal_frequency_at_gamma_cm-1": 494, "frequencies_at_zone_boundary_cm-1": {"q = (1/2, 0, 1/2)": [34, 48, 56, 83, 105, 129, 150, 166, 197, 211, 233, 241, 276, 304, 347, 408, 432, 434, 447, 464, 474], "q = (0, 0, 1)": [39, 39, 44, 118, 118, 137, 152, 152, 176, 222, 233, 233, 256, 311, 339, 425, 425, 453, 457, 457, 477], "q = (1/2, 1/2, 0)": [39, 42, 44, 91, 119, 122, 125, 163, 204, 215, 231, 232, 277, 326, 334, 413, 422, 440, 450, 461, 468]}, "dispersion_cm-1": {"(ζ, 0, 0)": {"ζ = 0": [0, 0, 0, 62, 66, 76, 177, 178, 197, 213, 242, 250, 274, 301, 373, 398, 417, 431, 447, 452, 494], "ζ = 1/4*": [29, 35, 46, 73, 82, 87, 164, 173, 201, 212, 230, 252, 277, 301, 362, 399, 425, 435, 443, 455, 488], "ζ = 1/2*": [36, 48, 56, 90, 106, 120, 146, 165, 200, 214, 225, 249, 274, 306, 343, 410, 432, 439, 444, 460, 475], "ζ = 3/4*": [41, 45, 47, 107, 112, 135, 144, 160, 189, 218, 233, 238, 262, 313, 333, 426, 429, 442, 458, 462, 467], "ζ = 1": [39, 39, 44, 118, 118, 137, 152, 152, 176, 222, 233, 233, 256, 311, 339, 425, 425, 453, 457, 457, 477]}, "(ζ, ζ, 0)": {"ζ = 0": [0, 0, 0, 62, 66, 76, 177, 178, 197, 213, 242, 250, 274, 301, 373, 398, 417, 431, 447, 452, 494], "ζ = 1/8*": [23, 27, 38, 70, 73, 79, 171, 174, 201, 212, 241, 243, 280, 301, 368, 399, 420, 433, 446, 452, 490], "ζ = 1/4*": [35, 38, 53, 82, 92, 99, 157, 164, 204, 212, 232, 239, 284, 304, 358, 402, 425, 434, 450, 454, 480], "ζ = 3/8*": [38, 43, 48, 90, 107, 119, 139, 161, 204, 215, 228, 236, 280, 314, 346, 409, 424, 437, 453, 458, 470], "ζ = 1/2": [39, 42, 44, 91, 119, 122, 125, 163, 204, 215, 231, 232, 277, 326, 334, 413, 422, 440, 450, 461, 468]}, "(0, 0, ζ)": {"ζ = 0": [0, 0, 0, 66, 66, 68, 177, 177, 207, 213, 242, 242, 285, 301, 373, 417, 417, 417, 447, 447, 492], "ζ = 1/4*": [19, 19, 31, 71, 71, 74, 175, 175, 200, 217, 241, 241, 280, 304, 365, 419, 419, 424, 448, 448, 490], "ζ = 1/2*": [31, 31, 43, 87, 87, 98, 168, 168, 190, 221, 238, 238, 271, 308, 352, 422, 422, 437, 451, 451, 486], "ζ = 3/4*": [37, 37, 44, 107, 107, 124, 159, 159, 181, 222, 235, 235, 261, 310, 342, 424, 424, 448, 455, 455, 480], "ζ = 1": [39, 39, 44, 118, 118, 137, 152, 152, 176, 222, 233, 233, 256, 311, 339, 425, 425, 453, 457, 457, 477]}}, "density_of_states": {"bin_width_cm-1": 25, "percent_of_modes": [0, 11, 3, 6, 6, 5, 7, 2, 7, 9, 2, 3, 5, 4, 1, 0, 5, 11, 11, 2]}, "mean_frequency_cm-1": 249, "mean_frequency_by_element_cm-1": {"Hg": 59, "Al": 329, "S": 256}, "debye_temperature_of_the_mean_frequency_K": 477, "widest_gap_cm-1": 25, "branch_groups": [{"branches": 13, "range_cm-1": [0, 285], "kinetic_energy_percent": {"S": 59, "Hg": 23, "Al": 18}}, {"branches": 2, "range_cm-1": [301, 373], "kinetic_energy_percent": {"S": 90}}, {"branches": 6, "range_cm-1": [398, 494], "kinetic_energy_percent": {"Al": 58, "S": 41}}], "zero_point_energy_meV_per_atom": 46.3, "vibrational_free_energy_meV_per_atom": {"50 K": 45, "100 K": 42, "200 K": 26, "298 K": 0, "600 K": -117, "1000 K": -330}, "vibrational_entropy_J_per_K_mol_atoms": {"50 K": 4.2, "100 K": 10.1, "200 K": 20.6, "298 K": 28.6, "600 K": 44.7, "1000 K": 57.1}, "isochoric_heat_capacity_J_per_K_mol_atoms": {"50 K": 5.9, "100 K": 11.5, "200 K": 18.6, "298 K": 21.5, "600 K": 24.0, "1000 K": 24.6}, "isochoric_specific_heat_at_298_K_J_per_g_K": 0.394, "mean_on_site_force_constant_N_per_m": {"Hg": 72, "Al": 206, "S": 151}, "rms_displacement_along_one_axis_at_298_K_Å": {"Hg": 0.14, "Al": 0.102, "S": 0.107}, "rms_displacement_along_one_axis_at_0_K_Å": {"Hg": 0.043, "Al": 0.053, "S": 0.053}, "rms_displacement_by_axis_at_298_K_Å": {"Hg": {"c": 0.155, "perpendicular to c": 0.131}, "Al": {"c": 0.1, "perpendicular to c": 0.103}, "S": {"c": 0.109, "perpendicular to c": 0.106}}}, "structure": {"cell": {"a": 5.581, "c": 10.233}, "sites": [["Hg", "2a", 0, 0, 0], ["Al", "2b", 0, 0, 0.5], ["Al", "2c", 0, 0.5, 0.25], ["S", "8g", 0.2331, 0.2199, 0.6352]], "relaxed_in": "r²SCAN", "starting_structure": "a measured one from the Crystallography Open Database"}, "ground_state": {"method": "r²SCAN", "program": "dft", "energy_above_hull_meV_per_atom": 0, "magnetic_order": "none"}, "notes_on_the_results": {"notes": ["The zone's boundary is listed only where a wave doubles the cell. The softest mode there has 87% of its kinetic energy on Hg, and moves the atoms mostly along c. Hg moves furthest."]}, "run_times": {"this_property": ["r²SCAN single point, 51 runs: from 12 s (7 atoms, 128 k-points) to 34 s (14 atoms, 64 k-points) on 4 vCPUs (AMD EPYC), summing to 20 min.", "r²SCAN DFPT permittivity and Born charges with their ground state (7 atoms, 5×5×5 k-mesh, further k-points of its own for the field's response): 17 s on 4 vCPUs (AMD EPYC 9R45).", "phonopy, phonon spectrum and thermal properties from given force constants (7 atoms): 3 s on 4 vCPUs (AMD EPYC).", "phonopy, phonon density of states from given force constants (7 atoms): 2 s on 4 vCPUs (AMD EPYC).", "phonopy, phonon dispersion from given force constants (7 atoms): 1 s on 4 vCPUs (AMD EPYC).", "Together these used 83 vCPU-minutes."]}}